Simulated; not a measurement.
{"reaction": "ZnCl(NHiPr) → ZnCl(NH2) + propene", "what": "Loss of an alkene from NHiPr in chloro(isopropylamido)zinc, in the gas", "ligands": {"NHiPr": "isopropylamido", "NH2": "amido"}, "about": "Each species is calculated as one uncharged molecule in vacuum, in its lowest form found, whatever its form in a real solid, liquid or vapour. Molecules are chosen to fill series, and some have never been made.", "series": ["Loss of an alkene from X in ZnClX, in the gas"], "method": {"program": "The DFT code, in Gaussian basis sets, with all electrons and scalar relativity (X2C).", "structures": "Shapes, conformers and spins were searched with the learned potential OrbMol-v2. The lowest few of each spin were then relaxed in PBE0-D3(BJ), which also gave the harmonic vibrations. That used x2c-TZVPPall on C and H, and the energies' basis on other atoms.", "energies": "Single points on those structures, each with a search for lower electronic states, in x2c-TZVPPall (quadruple zeta from K on) with added diffuse functions, and with no counterpoise correction. Open shells are unrestricted, and so is a singlet where that lowers it. Each species has the spin that is lowest in ωB97M-V, which is the main method. ωB97M(2) is a double hybrid.", "CCSD(T)": "On restricted Hartree–Fock orbitals, in x2c-TZVPPall, plus MP2's change on going to x2c-QZVPPall with added diffuse functions. Hf to Hg instead have cc-pwCVTZ-PP and cc-pwCVQZ-PP, with core potentials. The valence is correlated, with any shells just under it, and the rest is frozen. It isn't extrapolated to a complete basis.", "thermal_terms": "An ideal gas at 1 bar, of rigid rotors with PBE0-D3(BJ)'s unscaled harmonic vibrations. The entropy of modes under about 100 cm⁻¹ is damped by Grimme's formula. Only one conformer counts, so entropies and free energies of floppy molecules are rough. All the methods share these terms, and the spin–orbit shift.", "charges_and_bond_orders": "Intrinsic charges and spin populations come from the DFT code's own form of intrinsic atomic orbitals, and bond orders are Wiberg–Mayer indices in similar orbitals.", "spin_orbit_coupling": "Only degenerate radicals' first-order lowering is counted, from their PBE0 orbitals, or for a free atom from the DFT code's built-in PBE atom."}, "check_against_measurements": "This kind of step is unchecked, as the check had no such case. On 16 measured enthalpies of reductive elimination (of H2, CH4, SiH4 or a halogen, mostly from groups 13 and 14), ωB97M-V is off by a mean of 11 kJ/mol (3.7%), and passes the marks that were set beforehand.", "check_of_the_search": "Of 139 random reactions that were searched again, with 2.5 times the effort and other random starts, 0 of 263 species and 2 of 32 saddles came out over 4 kJ/mol lower. The largest fall in a barrier was 41 kJ/mol (13%). The reaction enthalpies moved by a mean of 0.1 kJ/mol (0.04%). That leaves out 1 whose repeat hadn't ended.", "products_less_reactants": {"enthalpy_at_298_K_kJ_per_mol": {"ωB97M-V": 63.1, "PBE0-D3(BJ)": 74.1, "r²SCAN-D4": 67.6, "ωB97M(2)": 68.0, "CCSD(T)": 68.2}, "agreement": "The 5 values agree on its sign. They span 11 kJ/mol, or 17% of ωB97M-V's.", "its_parts_kJ_per_mol": {"ωB97M-V electronic energy": 73.9, "spin–orbit shift": 0.0, "PBE0-D3(BJ) zero-point energy": -14.2, "heating to 298 K": 3.4}, "PBE0-D3(BJ)_entropy_at_298_K_J_per_mol_K": 170, "ωB97M-V_Gibbs_energy_at_1_bar_kJ_per_mol": {"298 K": 12, "500 K": -24, "700 K": -60}, "D3(BJ)_dispersion's_part_of_PBE0's_value_kJ_per_mol": 11.5}, "barrier": {"path": "One step, in the reactant's spin, in which a hydrogen moves from the alkyl group's second carbon to the ligand's donor atom, whose bond to that group breaks. No other mechanism was searched, and one may be faster.", "search": "It's the lowest found in 24 tries with the learned potential OrbMol-v2, refined in PBE0-D3(BJ). Only the potential's own saddle, which lies close by, was followed downhill to both sides.", "check_against_measurements": "This kind of step is unchecked, as the check had no such case. A check on 9 measured activation energies (of β-hydride elimination from alkyls of B, Al and Ga, and of the decay of SiH4, Si2H6 and GeH4) missed its marks, as only 5 gave a saddle in PBE0. With ωB97M-V added for such saddles, 9 of the same cases give one, and ωB97M-V is off by a mean of 10 kJ/mol (6.3%), and most on Si2H6, whose saddle lies under its products. Its changes between like molecules are 83% off, and too few are clear for a verdict.", "from_the_separate_reactants_to_the_saddle_without_tunnelling": {"enthalpy_at_298_K_kJ_per_mol": {"ωB97M-V": 277.0, "PBE0-D3(BJ)": 259.2, "r²SCAN-D4": 250.8, "ωB97M(2)": 278.1, "CCSD(T)": 273.4}, "agreement": "The 5 values agree on its sign. They span 27 kJ/mol, or 10% of ωB97M-V's.", "its_parts_kJ_per_mol": {"ωB97M-V electronic energy": 292.9, "spin–orbit shift": 0.0, "PBE0-D3(BJ) zero-point energy": -15.6, "heating to 298 K": -0.3}, "PBE0-D3(BJ)_entropy_at_298_K_J_per_mol_K": -2, "ωB97M-V_Gibbs_energy_at_1_bar_kJ_per_mol": {"298 K": 278, "500 K": 278, "700 K": 279}, "D3(BJ)_dispersion's_part_of_PBE0's_value_kJ_per_mol": -0.9}, "saddle_in_PBE0-D3(BJ)": {"imaginary_wavenumber_cm⁻¹": 1074, "breaking": [{"bond": "C–H", "length_Å": 1.728, "order": 0.28}, {"bond": "N–C", "length_Å": 1.565, "order": 0.85}], "forming": [{"bond": "N–H", "length_Å": 1.143, "order": 0.58}], "moving_hydrogen's_intrinsic_charge_e": 0.28, "centre's_intrinsic_charge_e": 1.24, "atoms_Å": "Zn 0.000 0.000 0.000; Cl 0.735 -1.759 0.841; C 0.654 0.680 -2.926; C -0.058 1.871 -2.325; C -1.263 2.296 -3.067; N -0.755 1.406 -1.003; H 1.135 0.968 -3.861; H -0.065 -0.111 -3.154; H 1.432 0.271 -2.271; H 0.660 2.646 -2.030; H -1.697 1.405 -1.651; H -1.540 3.342 -2.968; H -1.368 1.916 -4.079; H -0.888 2.236 -0.427"}}, "rates": {"method": "Transition-state theory for this one path, with no tunnelling or recrossing. It's capped where the step or its reverse would outrun the collisions of hard spheres 5 Å across. It's the forward rate alone, in the high-pressure limit, so a small molecule at a reactor's pressure can be far slower, and a surface far faster. The rates aren't checked against measurements, and an error of 10 kJ/mol changes one 8-fold at 300 °C. The methods share their entropies, whose error can be tenfold too, and isn't in the spread.", "200 °C": {"log10_of_the_rate_per_s": {"ωB97M-V": -17.7, "PBE0-D3(BJ)": -15.8, "r²SCAN-D4": -14.8, "ωB97M(2)": -17.8, "CCSD(T)": -17.3}, "spread_across_methods_in_powers_of_ten": 3.0, "in_ωB97M-V": {"set_by": "the saddle", "ΔH_kJ_per_mol": 277, "log10_of_the_prefactor_of_exp(−ΔH/RT)_per_s": 12.9}}, "300 °C": {"log10_of_the_rate_per_s": {"ωB97M-V": -12.3, "PBE0-D3(BJ)": -10.7, "r²SCAN-D4": -9.9, "ωB97M(2)": -12.4, "CCSD(T)": -12.0}, "spread_across_methods_in_powers_of_ten": 2.5, "in_ωB97M-V": {"set_by": "the saddle", "ΔH_kJ_per_mol": 277, "log10_of_the_prefactor_of_exp(−ΔH/RT)_per_s": 12.9}}, "400 °C": {"log10_of_the_rate_per_s": {"ωB97M-V": -8.5, "PBE0-D3(BJ)": -7.1, "r²SCAN-D4": -6.5, "ωB97M(2)": -8.6, "CCSD(T)": -8.2}, "spread_across_methods_in_powers_of_ten": 2.1, "in_ωB97M-V": {"set_by": "the saddle", "ΔH_kJ_per_mol": 277, "log10_of_the_prefactor_of_exp(−ΔH/RT)_per_s": 13.0}}}, "species": [{"species": "ZnCl(NHiPr)", "name": "chloro(isopropylamido)zinc", "formula": "C3H8ClNZn", "spin": "singlet", "starts_relaxed": {"by the learned potential": 32, "by DFT, until clearly higher": 2}, "in_PBE0-D3(BJ)": {"bonds_to_the_centre": [{"ligand": "Cl", "count": 1, "distances_Å": {"Zn–Cl": 2.077}, "bond_order": 0.48, "relaxed_force_constant_N_per_m": 257, "ligand's_intrinsic_charge_e": -0.69}, {"ligand": "NHiPr", "count": 1, "distances_Å": {"Zn–N": 1.8}, "bond_order": 0.58, "relaxed_force_constant_N_per_m": 299, "ligand's_intrinsic_charge_e": -0.63}], "angles_degrees": {"Cl–Zn–N": [176]}, "centre's_charge_e": {"intrinsic": 1.32, "Bader": 1.07}, "dipole_moment_D": 2.7, "highest_filled_level_eV": -6.62, "orbital_gap_eV": 5.81, "zero_point_energy_kJ_per_mol": 291.8, "entropy_at_298_K_J_per_mol_K": 389, "strongest_harmonic_infrared_bands_[cm⁻¹,km/mol]": [[474, 53], [1210, 47], [1298, 52], [3008, 39], [3111, 73]], "atoms_Å": "Zn 0.000 0.000 0.000; Cl -1.093 -1.604 0.738; C 1.841 1.412 -2.839; C 0.775 1.974 -1.908; C -0.615 1.693 -2.446; N 0.881 1.470 -0.551; H 1.781 1.862 -3.833; H 1.721 0.330 -2.941; H 2.841 1.603 -2.444; H 0.900 3.066 -1.874; H -1.380 2.118 -1.792; H -0.749 2.110 -3.445; H -0.784 0.611 -2.524; H 1.798 1.625 -0.160"}}, {"species": "ZnCl(NH2)", "name": "amidochlorozinc", "formula": "H2ClNZn", "spin": "singlet", "starts_relaxed": {"by the learned potential": 24, "by DFT, until clearly higher": 3}, "in_PBE0-D3(BJ)": {"bonds_to_the_centre": [{"ligand": "Cl", "count": 1, "distances_Å": {"Zn–Cl": 2.074}, "bond_order": 0.48, "relaxed_force_constant_N_per_m": 261, "ligand's_intrinsic_charge_e": -0.69}, {"ligand": "NH2", "count": 1, "distances_Å": {"Zn–N": 1.801}, "bond_order": 0.59, "relaxed_force_constant_N_per_m": 307, "ligand's_intrinsic_charge_e": -0.64}], "angles_degrees": {"Cl–Zn–N": [176]}, "centre's_charge_e": {"intrinsic": 1.33, "Bader": 1.08}, "dipole_moment_D": 2.26, "highest_filled_level_eV": -7.48, "orbital_gap_eV": 6.38, "zero_point_energy_kJ_per_mol": 68.4, "entropy_at_298_K_J_per_mol_K": 295, "strongest_harmonic_infrared_bands_[cm⁻¹,km/mol]": [[412, 12], [476, 132], [701, 53], [788, 19], [3654, 18]], "atoms_Å": "Zn 0.000 0.000 0.000; Cl -1.628 1.270 -0.195; N 1.467 -1.044 0.054; H 1.306 -2.033 -0.071; H 2.058 -0.929 0.866"}}, {"species": "propene", "name": "propene", "formula": "C3H6", "smiles": "C=CC", "spin": "singlet"}], "run_times": ["search over shapes, conformers and spins, with the learned potential OrbMol-v2, 3 runs (5 to 14 atoms): 16 to 42 s each on 4 vCPUs (AMD EPYC).", "PBE0-D3(BJ) relaxations and vibrations, in the DFT code (14 atoms): 180 s on 8 vCPUs (AMD EPYC).", "single points in four functionals, with PBE0's charges and bond orders, in the DFT code, 2 runs (14 atoms): 89 to 107 s each on 8 vCPUs (AMD EPYC).", "PBE0-D3(BJ) relaxations and vibrations, in the DFT code, 2 runs (5 to 9 atoms): 12 to 71 s each on 4 vCPUs (AMD EPYC).", "single points in four functionals, with PBE0's charges and bond orders, in the DFT code, 2 runs (5 to 9 atoms): 27 to 36 s each on 4 vCPUs (AMD EPYC).", "CCSD(T) in a triple-zeta basis, and MP2 in a quadruple-zeta one, in the DFT code, 2 runs (14 atoms): 157 to 161 s each on 16 vCPUs (AMD EPYC).", "CCSD(T) in a triple-zeta basis, and MP2 in a quadruple-zeta one, in the DFT code, 2 runs (5 to 9 atoms): 7 to 13 s each on 8 vCPUs (AMD EPYC).", "search for the saddle point, with the learned potential OrbMol-v2 (14 atoms): 267 s on 4 vCPUs (AMD EPYC).", "PBE0-D3(BJ) saddle search and vibrations, in the DFT code (14 atoms): 94 s on 8 vCPUs (AMD EPYC)."]}